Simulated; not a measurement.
{"formula": "BaO2", "space_group": "I4/mmm", "property": "relaxed structure and ground state", "method": {"name": "BLYP", "program": "dft", "in_general": "The crystal is relaxed with density functional theory in a plane-wave PAW code, using BLYP, a GGA functional, with spin. DFT starts from a learned potential's guess (PET-MAD or PET-OMat) where that lies near the starting structure, and from the starting structure too where the guess goes far. A few collinear magnetic orders are tried wherever a moment survives, and the relaxation keeps the starting symmetry unless such an order lowers it. All this is at 0 K, for perfectly ordered crystals, without zero-point energy, spin–orbit coupling, a Hubbard U or long-range dispersion forces."}, "values": {"volume_Å3_per_atom": 17.8, "density_g_per_cm3": 5.27, "formation_energy_eV_per_atom": -1.956, "band_gap_eV": 2.57, "least_direct_gap_eV": 2.57, "magnetic_order": "none"}, "structure": {"cell": {"a": 3.893, "c": 7.046}, "sites": [["Ba", "2a", 0, 0, 0], ["O", "4e", 0, 0, 0.3922]], "relaxed_in": "BLYP", "starting_structure": "a measured one from the Crystallography Open Database", "before_relaxation": {"space_group": "I4/mmm", "cell": {"a": 3.811, "c": 6.822}, "sites": [["Ba", "2a", 0, 0, 0], ["O", "4e", 0, 0, 0.391]]}}, "measured": ["Measured at an unlisted temperature: a = 3.811 Å and c = 6.822 Å (Wong-Ng and Roth, Physica C Superconductivity, 1994; COD 9013413). The relaxed volume is 7.8% larger. In the measured cell, the relaxed fractional coordinates put every atom within 0.01 Å of its measured place."], "notes_on_the_results": {"notes": ["Relaxed BaO₂: space group I4/mmm, 3 atoms in the primitive cell, 17.80 Å³ per atom, 5.27 g/cm³", "Neighbours: Ba has 10 O (2 at 2.76 and 8 at 2.86 Å). O has 1 O at 1.52 Å and 5 Ba (1 at 2.76 and 4 at 2.86 Å). The shortest Ba–Ba distance is 3.89 Å.", "Formation energy: −1.956 eV per atom, from bcc Ba (space group Im-3m) and O₂ molecules.", "Magnetism: no moments survive from a start with parallel spins.", "Band gap (BLYP): 2.57 eV, direct, at the zone-boundary point k = (0, 0, 1). Here k is in the reciprocal axes of the conventional cell."]}, "run_times": {"this_calculation": ["The learned potential PET-MAD, first guess at the structure, which DFT may not use (3 atoms): 10 s on 4 vCPUs (AMD EPYC).", "BLYP single point, 2 runs (3 atoms): 1 s (800 k-points) and 2 s (200 k-points, spin-polarised) on 4 vCPUs (Intel Xeon).", "BLYP relaxation (3 atoms, 200 k-points, 8 steps): 6 s on 4 vCPUs (Intel Xeon).", "BLYP single point with band energies, 2 runs (3 atoms, 200 k-points): 1 s (bands at 3 k-points) and 2 s (bands at 112 k-points) on 4 vCPUs (Intel Xeon).", "Together these used 88 vCPU-seconds."]}}